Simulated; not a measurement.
{"formula": "BiMn2O5", "space_group": "Pbam", "property": "the elastic constants, and the bulk, shear and Young's moduli", "method": {"name": "small strains, starting from the crystal as relaxed in SCAN", "program": "VASP 6.6.1", "run_in": "SCAN", "as_run": ["VASP strained the relaxed crystal, in SCAN."], "in_general": "The cell is strained slightly along each independent direction, its atoms are relaxed, and the elastic constants are read from the stresses, in the ground state's own method and magnetic order. The moduli are Hill's means for a dense polycrystal at 0 K. They say how a perfect crystal gives at first, and nothing of when it yields or breaks. Our DFT code, VASP or ABINIT gives the forces and stresses, and our own scripts fit the constants to them. Outside our DFT code they also relax the atoms, and they correct VASP's stress for its cutoff."}, "notes": ["VASP strained the relaxed crystal, in SCAN."], "values": {"bulk_modulus_in_GPa": null, "shear_modulus_in_GPa": null, "Young's_modulus_in_GPa": null}, "structure": {"cell": {"a": 7.514, "b": 8.542, "c": 5.72}, "sites": [["Bi", "4g", 0.1567, 0.3336, 0], ["Mn", "4e", 0, 0, 0.2601], ["Mn", "4h", 0.0953, 0.6484, 0.5], ["O", "4f", 0, 0.5, 0.2859], ["O", "4g", 0.1545, 0.0542, 0], ["O", "4h", 0.1464, 0.0719, 0.5], ["O", "8i", 0.1104, 0.7998, 0.2549]], "relaxed_in": "SCAN", "starting_structure": "a measured one from the Crystallography Open Database"}, "notes_on_the_results": {"notes": ["Stiffness: no result. A strained cell's calculation didn't finish."]}, "run_times": {"this_calculation": ["The learned potential PET-OMat, finite-difference Hessian to precondition DFT's relaxation (64 atoms): 22 s on 4 vCPUs (AMD EPYC).", "VASP, SCAN relaxation in a fixed cell for the elastic constants, unfinished (64 atoms, 30 k-points, spin-polarised): 10 h on 32 vCPUs (AMD EPYC).", "Together these used 320 vCPU-hours."]}}